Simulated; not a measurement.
{"formula": "C12H6N4O2Zn", "space_group": "Pc", "property": "band gap under pressure", "method": {"name": "r²SCAN+rVV10, from cells of slightly less and more volume with the shape and atoms relaxed, at 0 K", "program": "dft", "known_error": "In our tests of r²SCAN on nine mostly stiff crystals without moments, the gap's dE/d ln V was on average 1.0 eV from the measured one and its dE/dP 7 meV per GPa, though a soft crystal's error per GPa can be many times that."}, "notes": ["The remaining notes are on the crystal's structure and ground state.", "The gap in r²SCAN+rVV10 is typically 20 to 30% too narrow, by our tests."], "values": {"gap_slope_with_pressure_meV_per_GPa": -150, "gap_slope_with_log_volume_eV": 2.91, "least_direct_gap_slope_with_log_volume_eV": 2.67, "hydrostatic_bulk_modulus_GPa": 19.4}, "structure": {"cell": {"a": 4.766, "b": 10.628, "c": 10.413, "beta": 100.11}, "sites": [["Zn", "2a", -0.0048, 0.1453, -0.0009], ["C", "2a", 0.0223, 0.041, 0.7297], ["C", "2a", 0.0879, 0.7317, 0.2223], ["C", "2a", 0.1439, 0.5015, 0.2208], ["C", "2a", 0.1538, 0.1503, 0.6805], ["C", "2a", 0.2046, 0.3774, 0.6764], ["C", "2a", 0.2509, 0.3965, 0.1707], ["C", "2a", 0.3404, 0.1382, 0.5892], ["C", "2a", 0.3864, 0.6348, 0.0817], ["C", "2a", 0.4247, 0.4079, 0.0743], ["C", "2a", 0.4509, 0.2434, 0.5403], ["C", "2a", 0.4966, 0.475, 0.5332], ["C", "2a", 0.5352, 0.2932, 0.0195], ["O", "2a", 0.398, 0.1908, 0.0115], ["O", "2a", 0.7757, 0.301, 0.9837], ["N", "2a", 0.8126, 0.0776, 0.3524], ["N", "2a", 0.83, 0.1407, 0.2488], ["N", "2a", 0.9311, 0.0364, 0.8442], ["N", "2a", 0.9605, 0.0691, 0.1692], ["H", "2a", 0.0107, 0.4934, 0.2949], ["H", "2a", 0.2059, 0.3041, 0.2061], ["H", "2a", 0.3986, 0.0457, 0.5583], ["H", "2a", 0.5924, 0.233, 0.4701], ["H", "2a", 0.6355, 0.4672, 0.4616], ["H", "2a", 0.9368, 0.2796, 0.788]], "relaxed_in": "r²SCAN+rVV10", "starting_structure": "a measured one from the Crystallography Open Database"}, "ground_state": {"method": "r²SCAN+rVV10", "program": "dft", "energy_above_hull_meV_per_atom": 232, "band_gap_eV": 2.48, "magnetic_order": "none"}, "notes_on_the_results": {"notes": ["With 2% less and more volume (steps of 0.02 in ln V), and the shape and atoms relaxed, the pressure changes by +0.41 and −0.37 GPa, which is a bulk modulus of 19.4 GPa. Each 1% of volume changes a by 0.43%, b by 0.07% and c by 0.36%, and the angles too.", "The r²SCAN+rVV10 gap changes by −61 meV when squeezed and by +56 meV when stretched, so dE/d ln V is 2.91 eV and dE/dP is −149.8 meV per GPa.", "The least direct gap changes by −55 meV when squeezed and by +52 meV when stretched, so its dE/d ln V is 2.67 eV and its dE/dP is −137.3 meV per GPa."]}, "run_times": {"this_property": ["r²SCAN+rVV10 relaxation in a fixed cell, 9 runs (50 atoms, 84 k-points): from 48 s (5 steps) to 1.9 min (6 steps) on 16 vCPUs, summing to 10 min.", "r²SCAN+rVV10 single point with band energies, 3 runs (50 atoms, 20 k-points, bands at 29 k-points): 17 to 18 s each on 16 vCPUs (AMD EPYC), summing to 52 s.", "Together these used 3.0 vCPU-hours."]}}